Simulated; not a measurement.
{"formula": "Y2CuInSe4", "space_group": "Cmcm", "property": "orbital make-up of the electronic states", "method": {"name": "r²SCAN+rVV10, with Löwdin's projections of the states", "program": "our DFT code", "known_error": "In our tests on 61 crystals, our DFT code and VASP agreed within 0.05 eV on a centre and 1 point on a share nine times in ten, but another choice of orbitals often changes a share by 10 to 60% of itself, and typically moves a centre by 0.1 eV, or by 0.3 for an early metal's d and 0.7 for a metal's p."}, "notes": ["Our DFT code projects the states on free atoms' orbitals, made orthogonal by Löwdin's method, and our own script averages over energy, so counts and shares are approximate.", "A shell's centre is the mean energy of the middle 80% of its filled states, over all its element's atoms, and its marks are the means around their 10% and 90% points. Its count includes its share of the bonds, so a formally empty shell has one too.", "Energies are from the valence-band top, and states are counted down to −12 eV, or −17 for Y 4d, In 5s, In 5p and Se 4p. A shell may have gaps between its marks, so its centre is a mean and needn't be a level. Weight in a distant band can pull a mark far out, and the centre too.", "The shares of the highest filled and the lowest empty state are means over any states that are degenerate with them. Those within 0.3 eV can differ, since a flatter band nearby can outweigh that state.", "The rest of the states lies in shells that aren't named, such as most elements' outer s, or in no orbital, as between the atoms. Most metals' empty p shells aren't projected on, so their neighbours' counts and shares take in part of that weight.", "The d shell of Y is wide enough to take in part of the neighbours' states, so its weight in the filled states can be too high.", "These states are calculated without spin–orbit coupling, which would split In 5p and Se 4p.", "The remaining notes are on the crystal's structure and ground state.", "r²SCAN+rVV10 puts Cu's and Ag's filled d levels too high, so such a compound's gap is typically 0.6 to 1.1 eV too narrow, and can close."], "structure": {"cell": {"a": 4.062, "b": 13.882, "c": 14.189}, "sites": [["Y", "8f", 0, 0.3654, 0.0642], ["Cu", "4c", 0, 0.8392, 0.25], ["In", "4c", 0, 0.1102, 0.25], ["Se", "4a", 0, 0, 0], ["Se", "4c", 0, 0.4378, 0.25], ["Se", "8f", 0, 0.2676, 0.6138]], "relaxed_in": "r²SCAN+rVV10", "starting_structure": "a calculated one from the Alexandria database"}, "values": {"filled_shells": {"Y 4d": {"electrons_per_atom": 1.8, "centre_eV": null, "lower_mark_eV": null, "upper_mark_eV": -1.5}, "Cu 3d": {"electrons_per_atom": 9.7, "centre_eV": -2.38, "lower_mark_eV": -3.9, "upper_mark_eV": -1.2}, "In 5s": {"electrons_per_atom": 1.9, "centre_eV": -3.23, "lower_mark_eV": -5.8, "upper_mark_eV": -0.7}, "In 5p": {"electrons_per_atom": 1.0, "centre_eV": null, "lower_mark_eV": null, "upper_mark_eV": -1.9}, "Se 4p": {"electrons_per_atom": 4.7, "centre_eV": -3.31, "lower_mark_eV": -5.1, "upper_mark_eV": -1.4}}, "shares_within_0.3_eV_of_the_valence_band_top_percent": {"Se 4p": 47, "In 5s": 20, "Cu 3d": 18, "Y 4d": 8, "In 5p": 1, "the rest": 6}, "shares_within_0.3_eV_of_the_conduction_band_bottom_percent": {"Y 4d": 78, "Se 4p": 11, "In 5p": 2, "Cu 3d": 1, "In 5s": 1, "the rest": 7}, "shares_of_the_highest_filled_state_percent": {"Se 4p": 49, "In 5s": 23, "Cu 3d": 16, "Y 4d": 5, "the rest": 7}, "shares_of_the_lowest_empty_state_percent": {"Y 4d": 82, "Se 4p": 6, "In 5p": 5, "Cu 3d": 1, "the rest": 6}}, "ground_state": {"method": "r²SCAN+rVV10", "program": "our DFT code", "energy_above_hull_meV_per_atom": 56, "magnetic_order": "none"}, "notes_on_the_results": {"notes": ["Part of Y 4d lies far down, among the s bands, which pull its lower mark down to −11.6 eV, and can pull its centre too, which comes out at −4.01 eV, so neither is given as a value.", "Part of In 5p lies far down, among the s bands, which pull its lower mark down to −13.5 eV, and can pull its centre too, which comes out at −5.37 eV, so neither is given as a value."]}, "run_times": {"this_property": ["Our DFT code, r²SCAN+rVV10 single point with density of states (16 atoms, 192 k-points, 784-point k-mesh for the density of states): 69 s on 16 vCPUs (AMD EPYC)."]}}